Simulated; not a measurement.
{"material": "amorphous SiO₂/largely crystalline HfO₂ with an oxide layer of 50% Ba and 50% Yb", "family": "dipole layers between amorphous silica and largely crystalline hafnia", "design": {"dopant": "Ba", "codopant": "Yb", "share": 50}, "added_cations_1e14_per_cm2": {"Ba": 3.63, "Yb": 3.63}, "method": "Learned potentials made this structure. NEP89 quenched the two films, and PET-MAD relaxed them, and then, with every mass set to 25 u, melted the middle of the stack at 5000 K, held it at 3200 K for 4.5 ps, cooled it to 1400 K in 9 ps and then to 100 K, and relaxed it. r²SCAN in VASP at 420 eV (PAW, Γ point, dipole correction) then relaxed it for up to 12 steps, towards 0.12 eV/Å. Atoms tagged 0 stayed where the potentials put them, and those tagged 2 moved as one body. A threshold shift is the vacuum step of a blank, which is the same stack with a layer of HfO₂, less this stack's. The learned potential is poor for open 4f shells, so it melted Lu in place of Yb, and only the DFT relaxation tells the two apart. There Yb is trivalent, with its 4f electrons held in the core, so their levels are left out of the gap. Our DFT code has no PAW file of Eu, Gd or Yb with 4f in the core, so VASP calculated these cells. The undoped ones are our DFT code's.", "check_against_measurements": "This method missed its check: for six elements, differences between mean shifts were 0.32 V off, where 0.25 was allowed and predicting no change gives 0.44. That supports a large change's direction, and not its size. The other quantities are unchecked. No measured shift was compared for Ba. No measured shift was compared for Yb.", "limits": "There is no silicon channel, gate metal or fixed charge, and the layer was put at the interface by hand. The potentials have no explicit long-range electrostatics. PET-MAD's energies favour large dipoles more than r²SCAN's do, so it probably exaggerates differences between layers. The slab's free faces can set its gap. The melt's height is fixed by an assumed volume for each oxide, which the added thickness mostly repeats.", "note": "This is one small glass. Its step scatters from glass to glass by 0.6 to 1.2 V, depending on the layer, so only the mean of many is a prediction. A state's shares are of its weight inside VASP's PAW spheres, and another division would give other shares.", "zero_of_the_shifts": "The blank only adds HfO₂ to HfO₂, which should shift nothing, yet its vacuum step lies 0.26 ± 0.05 V from that of the stack with no layer, for an unknown cause. So the zero of these shifts is unsure by about that much, and those from the blank were mostly more negative than the measured ones.", "threshold_shift_of_all_cells_V": {"mean": -0.922, "standard_error": 0.08, "cells": 127, "mean_from_the_stack_with_no_layer": -0.654}, "r2SCAN": {"vacuum_step_hafnia_less_silica_eV": -1.035, "slab_gap_eV": 3.877, "highest_filled_state_shares": {"Si": 0.01, "O": 0.98, "Hf": 0.0, "Ba": 0.01, "Yb": 0.0}, "lowest_empty_state_shares": {"Si": 0.0, "O": 0.14, "Hf": 0.85, "Ba": 0.0, "Yb": 0.01}, "threshold_shift_V": -0.505, "largest_force_left_eV_per_angstrom": 0.158, "dopants": {"Ba": {"effective_coordination_number": 5.95, "oxygen_bond_angstrom": 2.736, "share_of_its_oxygens_on_Si": 0.4, "share_of_its_oxygens_on_Hf": 0.6}, "Yb": {"effective_coordination_number": 5.04, "oxygen_bond_angstrom": 2.207, "share_of_its_oxygens_on_Si": 0.27, "share_of_its_oxygens_on_Hf": 0.6}}, "Si_O_Si_bridges": 44, "oxygens_on_one_Si": 8, "O_O_bonds": 0}, "structure_from_the_learned_potentials": {"cell_angstrom": [10.5, 10.5, 30.0], "elements": "Si O Si O O O O Si Si Si O Si Si O O O O O Si O O O Si Si O O Si O O Si Si O Si O O O O O Si O O Si O O O O O Si Si O O O O Si Si O O O O O O Si Si O O O O Si O Si O O O Hf Hf O Hf Hf O Hf Hf O O O O O O O O O Hf Hf Hf O O O O O O O Hf Hf Hf Hf O O O O Hf O O O Hf O O Hf O O O O O Hf O O O O O Hf O O O O Hf O Hf Hf Hf Hf O O O O O Hf Ba O Ba Ba O Yb Ba O Yb Yb O O O O O O O Yb", "tags": "111110010000110110011101010101100001001110000101001011000001110010111011222111211211211111222111121211121212111112122212112122121112111112111221111111111111111111", "positions_angstrom": [[6.257, 6.162, 9.78], [9.8, 6.283, 13.315], [1.929, 5.118, 12.153], [5.632, 0.158, 12.322], [7.213, 0.172, 10.002], [4.228, 0.771, 6.167], [3.615, 0.023, 8.522], [0.854, 5.67, 9.808], [8.544, 1.323, 6.283], [1.654, 8.799, 6.788], [7.317, 7.693, 6.264], [6.32, 3.353, 6.319], [8.57, 5.244, 13.375], [7.942, 3.012, 9.83], [10.498, 6.438, 8.708], [7.185, 6.15, 13.464], [0.511, 5.243, 11.299], [3.289, 8.769, 6.618], [4.272, 9.977, 7.137], [7.036, 6.819, 11.015], [3.372, 9.798, 13.052], [8.723, 4.303, 14.641], [1.027, 1.058, 5.999], [6.359, 3.085, 9.381], [3.034, 5.487, 8.184], [5.572, 2.076, 10.426], [7.544, 6.204, 6.907], [0.501, 8.294, 14.385], [8.376, 9.32, 8.148], [6.486, 0.951, 11.203], [8.601, 2.895, 11.321], [3.107, 3.1, 7.293], [0.102, 6.146, 7.129], [7.594, 2.522, 5.735], [7.888, 10.376, 5.867], [10.1, 2.287, 11.306], [9.104, 5.886, 6.6], [1.35, 9.315, 8.329], [4.932, 9.391, 13.216], [9.799, 0.058, 10.004], [1.797, 3.872, 13.137], [2.081, 4.222, 7.829], [1.308, 1.248, 7.604], [0.946, 4.78, 6.821], [2.177, 1.953, 5.22], [3.25, 5.011, 11.109], [8.712, 1.345, 7.928], [6.896, 7.513, 12.51], [7.343, 9.203, 6.868], [6.665, 4.953, 6.327], [7.621, 1.779, 12.086], [1.139, 9.95, 5.74], [5.29, 7.931, 12.61], [3.385, 6.01, 9.738], [8.544, 0.18, 9.052], [5.803, 9.532, 7.259], [6.145, 2.661, 7.798], [0.892, 7.412, 6.479], [7.179, 6.339, 8.486], [8.485, 4.318, 12.026], [1.253, 4.14, 9.23], [0.289, 0.816, 11.024], [2.012, 0.276, 8.716], [4.918, 3.121, 5.482], [2.027, 6.835, 10.012], [10.025, 1.533, 5.638], [1.705, 0.87, 10.189], [0.677, 6.725, 14.041], [5.87, 4.567, 9.788], [3.613, 2.255, 5.993], [4.768, 6.824, 9.689], [7.742, 8.759, 12.946], [2.183, 9.493, 22.931], [9.189, 7.822, 24.061], [0.45, 5.385, 22.453], [0.476, 6.058, 20.558], [9.25, 2.464, 21.78], [9.248, 2.274, 17.6], [9.198, 4.396, 22.958], [0.297, 5.04, 18.765], [5.526, 7.476, 20.014], [7.439, 6.577, 24.189], [7.428, 3.482, 17.563], [2.068, 9.387, 18.941], [5.687, 1.43, 23.635], [4.546, 3.763, 17.396], [7.243, 8.606, 20.269], [1.514, 1.257, 14.566], [2.227, 4.217, 18.757], [7.356, 0.97, 21.602], [3.93, 0.094, 23.468], [7.431, 0.094, 23.48], [5.686, 7.83, 24.054], [3.814, 6.052, 20.445], [3.882, 3.511, 21.27], [9.374, 6.558, 18.518], [7.567, 0.873, 17.684], [3.941, 9.016, 24.771], [9.287, 3.86, 19.437], [9.189, 1.426, 23.651], [0.486, 0.066, 19.74], [3.826, 10.427, 19.602], [7.621, 0.06, 19.604], [3.949, 5.389, 22.451], [1.719, 6.687, 18.311], [2.188, 1.43, 23.633], [7.565, 6.051, 20.543], [2.178, 6.923, 22.254], [7.338, 4.372, 19.375], [4.094, 0.972, 21.618], [4.986, 8.555, 18.406], [3.985, 0.771, 17.624], [2.182, 2.388, 21.796], [5.7, 4.402, 22.948], [9.192, 1.378, 19.869], [0.428, 0.092, 23.478], [5.68, 6.922, 22.249], [3.939, 6.575, 24.192], [0.372, 0.929, 17.879], [0.435, 9.012, 24.78], [5.751, 3.087, 19.662], [1.615, 9.918, 13.913], [7.428, 9.015, 24.78], [5.712, 0.574, 19.473], [2.198, 4.4, 22.95], [0.44, 6.571, 24.198], [7.474, 3.505, 21.363], [7.454, 5.386, 22.451], [0.497, 3.419, 21.426], [9.506, 1.847, 15.717], [0.92, 5.85, 15.39], [5.688, 9.495, 22.919], [5.7, 1.983, 17.457], [0.43, 8.638, 20.705], [4.144, 4.349, 19.279], [9.14, 7.609, 20.216], [5.688, 2.442, 21.828], [2.185, 7.825, 24.06], [5.75, 2.046, 15.533], [10.484, 3.886, 17.112], [0.403, 0.92, 21.66], [9.192, 6.919, 22.253], [9.183, 9.489, 22.934], [2.103, 7.593, 20.172], [0.208, 8.334, 16.986], [5.324, 9.484, 14.783], [3.776, 2.333, 13.658], [6.307, 5.145, 15.9], [9.289, 9.386, 19.038], [0.334, 3.412, 14.947], [7.717, 0.377, 14.554], [1.951, 6.505, 13.034], [2.62, 5.184, 16.625], [2.112, 1.245, 16.683], [5.756, 5.706, 18.83], [3.88, 8.64, 20.668], [2.363, 3.24, 15.835], [2.248, 1.286, 19.98], [2.336, 9.627, 15.899], [0.468, 0.006, 12.369], [4.072, 6.587, 16.065], [4.175, 8.641, 16.433]]}, "structure_after_r2SCAN": {"cell_angstrom": [10.5, 10.5, 30.0], "elements": "Si O Si O O O O Si Si Si O Si Si O O O O O Si O O O Si Si O O Si O O Si Si O Si O O O O O Si O O Si O O O O O Si Si O O O O Si Si O O O O O O Si Si O O O O Si O Si O O O Hf Hf O Hf Hf O Hf Hf O O O O O O O O O Hf Hf Hf O O O O O O O Hf Hf Hf Hf O O O O Hf O O O Hf O O Hf O O O O O Hf O O O O O Hf O O O O Hf O Hf Hf Hf Hf O O O O O Hf Ba O Ba Ba O Yb Ba O Yb Yb O O O O O O O Yb", "tags": "111110010000110110011101010101100001001110000101001011000001110010111011222111211211211111222111121211121212111112122212112122121112111112111221111111111111111111", "positions_angstrom": [[6.253, 6.174, 9.775], [9.905, 6.336, 13.353], [1.995, 5.157, 12.148], [5.731, 0.182, 12.35], [7.216, 0.198, 9.994], [4.228, 0.771, 6.167], [3.615, 0.023, 8.522], [0.875, 5.696, 9.812], [8.544, 1.323, 6.283], [1.654, 8.799, 6.788], [7.317, 7.693, 6.264], [6.32, 3.353, 6.319], [8.7, 5.267, 13.372], [7.951, 3.08, 9.81], [10.498, 6.438, 8.708], [7.298, 6.161, 13.486], [0.564, 5.286, 11.317], [3.289, 8.769, 6.618], [4.272, 9.977, 7.137], [7.046, 6.782, 11.022], [3.472, 9.836, 13.07], [8.908, 4.294, 14.61], [1.027, 1.058, 5.999], [6.362, 3.11, 9.377], [3.034, 5.487, 8.184], [5.598, 2.103, 10.439], [7.544, 6.204, 6.907], [0.614, 8.356, 14.398], [8.376, 9.32, 8.148], [6.528, 0.99, 11.207], [8.645, 2.957, 11.288], [3.107, 3.1, 7.293], [0.102, 6.146, 7.129], [7.594, 2.522, 5.735], [7.888, 10.376, 5.867], [10.13, 2.326, 11.254], [9.104, 5.886, 6.6], [1.35, 9.315, 8.329], [5.031, 9.413, 13.224], [9.788, 0.066, 10.031], [1.884, 3.902, 13.126], [2.081, 4.222, 7.829], [1.308, 1.248, 7.604], [0.946, 4.78, 6.821], [2.177, 1.953, 5.22], [3.294, 5.06, 11.087], [8.712, 1.345, 7.928], [6.968, 7.505, 12.505], [7.343, 9.203, 6.868], [6.665, 4.953, 6.327], [7.669, 1.838, 12.062], [1.139, 9.95, 5.74], [5.369, 7.95, 12.614], [3.404, 6.048, 9.715], [8.544, 0.18, 9.052], [5.803, 9.532, 7.259], [6.145, 2.661, 7.798], [0.892, 7.412, 6.479], [7.179, 6.339, 8.486], [8.561, 4.378, 12.004], [1.26, 4.158, 9.237], [0.303, 0.838, 11.026], [2.012, 0.276, 8.716], [4.918, 3.121, 5.482], [2.045, 6.871, 9.984], [10.025, 1.533, 5.638], [1.71, 0.881, 10.179], [0.794, 6.781, 14.055], [5.839, 4.584, 9.768], [3.613, 2.255, 5.993], [4.784, 6.87, 9.65], [7.842, 8.752, 12.89], [2.421, 9.436, 22.884], [9.427, 7.764, 24.014], [0.688, 5.328, 22.406], [0.706, 6.005, 20.522], [9.489, 2.414, 21.749], [9.477, 2.209, 17.599], [9.436, 4.338, 22.912], [0.506, 4.999, 18.741], [5.753, 7.417, 19.992], [7.678, 6.519, 24.142], [7.656, 3.407, 17.568], [2.318, 9.342, 18.939], [5.925, 1.372, 23.589], [4.791, 3.679, 17.41], [7.47, 8.539, 20.236], [1.682, 1.315, 14.593], [2.46, 4.228, 18.724], [7.598, 0.906, 21.572], [4.168, 0.037, 23.421], [7.669, 0.036, 23.433], [5.924, 7.773, 24.008], [4.048, 6.0, 20.413], [4.12, 3.456, 21.242], [9.616, 6.528, 18.486], [7.803, 0.814, 17.697], [4.18, 8.959, 24.724], [9.525, 3.817, 19.429], [9.428, 1.368, 23.604], [0.722, 0.023, 19.729], [4.063, 10.368, 19.603], [7.849, -0.002, 19.601], [4.188, 5.331, 22.404], [1.927, 6.673, 18.285], [2.427, 1.372, 23.586], [7.826, 5.985, 20.507], [2.416, 6.865, 22.208], [7.572, 4.295, 19.368], [4.322, 0.92, 21.59], [5.215, 8.492, 18.399], [4.222, 0.697, 17.615], [2.418, 2.339, 21.77], [5.938, 4.345, 22.901], [9.428, 1.331, 19.851], [0.667, 0.034, 23.432], [5.918, 6.864, 22.202], [4.177, 6.517, 24.145], [0.608, 0.881, 17.87], [0.673, 8.954, 24.733], [5.984, 3.014, 19.653], [1.726, 9.984, 13.928], [7.667, 8.957, 24.733], [5.94, 0.5, 19.48], [2.437, 4.342, 22.903], [0.678, 6.513, 24.151], [7.708, 3.439, 21.342], [7.693, 5.329, 22.404], [0.735, 3.359, 21.408], [9.693, 1.811, 15.719], [1.086, 5.909, 15.399], [5.926, 9.437, 22.872], [5.94, 1.916, 17.458], [0.668, 8.582, 20.666], [4.378, 4.287, 19.254], [9.37, 7.556, 20.191], [5.924, 2.381, 21.786], [2.424, 7.768, 24.013], [5.964, 1.987, 15.544], [10.718, 3.819, 17.108], [0.644, 0.867, 21.634], [9.43, 6.861, 22.206], [9.421, 9.432, 22.887], [2.338, 7.544, 20.145], [0.436, 8.364, 17.008], [5.461, 9.482, 14.784], [3.921, 2.415, 13.661], [6.499, 5.128, 15.95], [9.517, 9.348, 19.052], [0.506, 3.387, 14.948], [7.884, 0.385, 14.499], [2.045, 6.549, 13.023], [2.794, 5.227, 16.611], [2.354, 1.297, 16.699], [5.994, 5.627, 18.831], [4.119, 8.584, 20.654], [2.581, 3.294, 15.794], [2.482, 1.249, 19.95], [2.507, 9.691, 15.872], [0.545, 0.088, 12.404], [4.264, 6.616, 16.082], [4.332, 8.691, 16.46]]}, "run_times": ["melt and quench of 2 cells with the learned potential PET-MAD, 64 runs (162 atoms): 2,030 to 5,521 s each on 4 vCPUs (AMD EPYC, Intel Xeon).", "r²SCAN relaxation in VASP, 128 runs (162 atoms): 865 to 6,816 s each on 16 vCPUs (AMD EPYC, Intel Xeon).", "HSE06 single point in VASP, 4 runs (162 atoms): 1,138 to 2,024 s each on 16 vCPUs (AMD EPYC, Intel Xeon)."]}